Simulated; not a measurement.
{"formula": "LaScNiP2", "space_group": "P6_3mc", "property": "plasma frequency and Fermi velocity", "method": {"name": "r²SCAN", "program": "The DFT code and BoltzTraP2 26.3.1", "known_error": "In our tests on 28 metals, its plasma frequencies missed the measured ones by 13% in the median and were mostly too high, most of all in the magnets Fe and FeSn, at 1.7 and 2.6 times the measured."}, "notes": ["BoltzTraP2 interpolated the bands from 224 irreducible k-points. The sums over the Fermi surface are at 300 K, without spin–orbit coupling. The plasma frequency is Drude's, unscreened. All electrons are taken to have one mean free path λ, which isn't calculated. Correlations that make electrons heavier are left out."], "caution": "Some of these results are doubtful; see the notes after them.", "values": {"plasma_frequency_eV": 0.26, "rms_fermi_velocity_1e5_m_per_s": 1.7, "resistivity_times_mean_free_path_1e-16_ohm_m2": null, "lowest_plasma_frequency_eV": 0.23, "highest_plasma_frequency_eV": 0.27, "resistivity_times_mean_free_path_along_best_axis_1e-16_ohm_m2": null, "resistivity_times_mean_free_path_along_worst_axis_1e-16_ohm_m2": null}, "structure": {"cell": {"a": 4.024, "c": 13.57}, "sites": [["La", "2b", "1/3", "2/3", 0], ["Sc", "2b", "1/3", "2/3", 0.2651], ["Ni", "2a", 0, 0, 0.1748], ["P", "2a", 0, 0, 0.357], ["P", "2b", "1/3", "2/3", 0.6381]], "relaxed_in": "r²SCAN", "starting_structure": "a calculated one, made by putting other elements into a structure from the Materials Project or the Crystallography Open Database and relaxing it with the learned potential PET-OMat"}, "ground_state": {"method": "r²SCAN", "program": "dft", "energy_above_hull_meV_per_atom": 7, "magnetic_order": "none"}, "notes_on_the_results": {"notes": ["The plasma frequency is 0.27 eV in the ab plane and 0.23 along c, with a root mean square of 0.26. On their own k-mesh, these sums have 0.017 states per eV and atom at the Fermi level.", "The resistivity times λ is 1300 × 10⁻¹⁶ Ω m² in the ab plane and 1800 along c, with a harmonic mean of 1400. A product of over 999 isn't given as a value, since it is only rough, and the k-mesh's noise can make it far too low.", "In this method it has few carriers, whose number rests on a slight overlap of the bands, so these figures are only rough.", "The remaining notes are on the crystal's structure and ground state.", "The ground state's bands, in r²SCAN, touch or overlap only slightly, and that functional can close a real gap."]}, "run_times": {"this_property": ["r²SCAN single point with band energies, 2 runs (10 atoms, 300 k-points): 22 s (bands at 57 k-points) and 28 s (bands at 90 k-points) on 4 vCPUs (AMD EPYC).", "r²SCAN single point with band energies, 3 runs (10 atoms, 300 k-points): from 14 s (bands at 224 k-points) to 21 s (bands at 320 k-points) on 16 vCPUs (AMD EPYC), summing to 53 s.", "BoltzTraP2, band interpolation and Boltzmann transport, 3 runs (10 atoms): from 3 s (8 bands, 57 irreducible k-points) to 3 s (7 bands, 224 irreducible k-points) on 4 vCPUs (AMD EPYC), summing to 9 s.", "Together these used 18 vCPU-minutes."]}}